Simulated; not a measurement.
{"formula": "Cs2PuO2Cl4", "space_group": "C2/m", "property": "electronic permittivity and Born charges", "method": {"name": "HSE06 perturbation theory, with the ions held, on the structure from r²SCAN+rVV10, in its magnetic order", "program": "dft", "known_error": "In our tests of HSE06 on 15 magnetic insulators, beside four in which it gave no value or didn't finish, the electronic permittivity was typically 6% from the measured one, and no crystal's mean error was much over 10%, except in two compounds of Eu, whose values were 20 and 51% too high."}, "notes": ["The indices and the reflectance, at normal incidence, hold well below the gap and above the vibrations, and the polarisability is by Clausius and Mossotti's relation. A single permittivity is a mean over directions, and the single index and the reflectance follow from the mean electronic permittivity. The principal indices are listed lowest first, and the birefringence is their spread.", "Tensors have x along a and y in the plane of a and b, and a Born tensor is that of the atom at its site's listed position, with a row for each direction of the field.", "The structure's stability wasn't tested in HSE06.", "The values leave out spin–orbit coupling.", "The remaining notes are on the crystal's structure and ground state.", "A partly filled 5f shell has several states in r²SCAN, and a calculation can end in one that is up to 0.1 eV per atom above the lowest, with another gap and another ranking of the magnetic orders.", "r²SCAN puts the filled 5f levels of plutonium too high and the empty ones too low, so the real gap may be much wider than r²SCAN's, as it was by 1.5 to 2 eV in our tests of three dioxides.", "r²SCAN+rVV10 can choose the wrong magnetic order, or give one to a crystal that really has none."], "caution": "Some of these results are doubtful; see the notes after them.", "structure": {"cell": {"a": 11.721, "b": 7.63, "c": 5.769, "beta": 99.93}, "sites": [["Cs", "4i", 0.3371, 0, 0.6833], ["Pu", "2a", 0, 0, 0], ["O", "4i", 0.115, 0, 0.2365], ["Cl", "8j", 0.1018, 0.2526, 0.7914]], "relaxed_in": "r²SCAN+rVV10", "starting_structure": "a measured one from the Crystallography Open Database"}, "values": {"electronic_permittivity": 2.8, "refractive_index": 1.67, "principal_refractive_indices": [1.612, 1.693, 1.712], "birefringence": 0.1, "reflectance_below_the_gap": 0.063, "electronic_polarisability_Å3_per_formula_unit": 22.7, "electronic_permittivity_tensor": [[2.75, 0, -0.13], [0, 2.93, 0], [-0.13, 0, 2.71]], "born_charges_e": [{"site": "Cs", "mean": 1.38, "tensor": [[1.42, 0, -0.03], [0, 1.32, 0], [-0.02, 0, 1.38]]}, {"site": "Pu", "mean": 3.72, "tensor": [[3.57, 0, 0.27], [0, 3.8, 0], [0.21, 0, 3.77]]}, {"site": "O", "mean": -0.96, "tensor": [[-1.07, 0, -0.86], [0, -0.41, 0], [-0.84, 0, -1.41]]}, {"site": "Cl", "mean": -1.13, "tensor": [[-1.07, -0.33, 0.38], [-0.39, -1.4, 0.39], [0.38, 0.36, -0.93]]}]}, "ground_state": {"method": "r²SCAN+rVV10", "program": "dft", "energy_above_hull_meV_per_atom": 0, "magnetic_order": "ferromagnetic", "kind_of_order_is_decided_in_this_method": false}, "notes_on_the_results": {"notes": ["Where the gap without exact exchange is narrow or closed, as it is here, HSE06's electronic permittivity can be far off.", "The remaining notes are on the crystal's structure and ground state.", "The ground state's moments on plutonium are the spins alone, without the orbital moments that spin–orbit coupling brings. The real moments on plutonium, and their order, may be quite different, or they may vanish.", "The magnetic order is undecided, since the lowest states are too close to rank with confidence.", "The gap depends on the order: in r²SCAN+rVV10 and on the same k-points, another state, with opposed spins and no net moment, has a gap that is 0.09 eV wider."]}, "run_times": {"this_property": ["HSE06 single point (9 atoms, 32 k-points, spin-polarised): 2.2 min on 16 vCPUs (AMD EPYC).", "HSE06 DFPT permittivity and Born charges with their ground state (9 atoms, 32 k-points, 64-point k-mesh for the field's response in a reduced basis, 288-point k-mesh for the sum of the electric susceptibility, 2×2×2 k-mesh for the exact exchange in that response, spin-polarised): 78 min on 32 vCPUs (Intel Xeon).", "Together these used 42 vCPU-hours."]}}